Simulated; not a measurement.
{"material": "amorphous Si₄₈N₄₇H₅ at 2.860 g/cm³", "nominal_atomic_percent": {"H": 5.0, "N": 47.0, "Si": 48.0}, "how_its_cells_were_made": "Learned potentials (NEPs) cooled 6 melts of about 104 atoms (starting temperature 4000 K) at 8.8 to 35 K/ps, at the stated density. Of several coolings of each, the amorphous one of lowest energy was annealed by the learned potential PET-MAD. The amorphous ones were 4 from NEP89 and 2 from the NEP fitted to PBEsol. VASP, in r²SCAN+rVV10 without spin, then relaxed each glass's atoms at 0 K. Springs hindered gas molecules from forming while it was hot. The density is an input. So fast a quench leaves far more dangling bonds than a real film has, and the composition may really crystallise or unmix.", "cell": "Number 1 of 6. One cell's values scatter about the glass's.", "atoms_in_the_cell": {"H": 5, "N": 49, "Si": 50}, "structure": {"method": "A learned potential's quench, last relaxed in r²SCAN+rVV10 by our DFT code.", "cubic_cell_side_angstrom": 10.676, "positions_angstrom": {"H": [[2.87, 4.4, 10.32], [6.94, 10.66, 7.46], [3.88, 5.01, 1.17], [8.49, 2.52, 5.17], [9.08, 9.64, 1.97]], "N": [[10.26, 3.29, 2.56], [7.7, 4.09, 3.41], [9.0, 1.31, 1.15], [3.53, 2.46, 2.0], [9.37, 0.51, 6.65], [10.61, 9.05, 8.01], [1.3, 7.52, 9.62], [9.78, 3.65, 10.52], [7.96, 1.43, 9.28], [0.91, 5.5, 1.64], [3.9, 6.95, 10.33], [0.24, 9.65, 0.03], [6.97, 3.37, 0.53], [9.97, 4.7, 5.03], [7.18, 0.28, 5.04], [8.3, 8.72, 3.94], [2.84, 8.9, 4.13], [2.63, 8.09, 7.25], [5.55, 8.76, 5.11], [3.97, 10.47, 6.54], [1.98, 4.52, 5.93], [3.01, 2.39, 7.54], [0.39, 6.51, 6.97], [1.06, 0.88, 1.93], [0.0, 9.14, 5.23], [6.84, 6.42, 4.51], [10.67, 1.24, 8.99], [2.61, 1.48, 10.27], [3.79, 9.33, 9.46], [4.86, 0.3, 0.92], [2.59, 8.92, 1.25], [1.19, 6.62, 4.29], [3.15, 4.78, 3.43], [5.02, 1.05, 8.79], [1.95, 0.02, 8.29], [9.25, 3.18, 7.62], [3.32, 5.36, 8.08], [8.17, 8.69, 6.56], [9.67, 0.62, 3.8], [5.43, 2.15, 6.04], [0.37, 8.82, 2.78], [5.22, 7.2, 7.94], [6.11, 1.98, 2.98], [9.21, 6.2, 2.74], [4.53, 0.39, 3.91], [4.81, 7.45, 2.84], [6.4, 9.51, 9.75], [1.18, 3.55, 8.65], [4.09, 6.4, 5.49]], "Si": [[6.84, 6.72, 0.01], [8.11, 8.51, 9.9], [7.86, 7.2, 3.3], [9.37, 4.52, 3.41], [3.14, 9.65, 7.79], [6.61, 0.38, 8.82], [2.06, 6.0, 2.88], [4.35, 1.41, 7.18], [10.42, 6.82, 1.71], [8.88, 4.39, 6.4], [3.77, 6.77, 7.16], [3.45, 4.81, 5.11], [4.19, 4.07, 2.25], [7.2, 9.24, 5.22], [6.34, 5.73, 7.8], [10.23, 4.02, 8.87], [2.73, 8.14, 10.37], [8.71, 1.07, 5.16], [1.22, 8.36, 4.35], [5.28, 7.18, 4.52], [4.12, 9.79, 4.94], [2.07, 2.11, 1.11], [8.41, 2.48, 0.02], [8.5, 10.36, 0.82], [5.89, 1.28, 4.57], [9.74, 9.48, 6.63], [1.09, 7.72, 7.91], [7.06, 4.74, 4.91], [7.98, 7.5, 7.81], [9.65, 5.99, 7.87], [9.27, 1.53, 8.06], [6.25, 4.64, 10.06], [4.66, 1.21, 2.38], [3.87, 5.31, 9.76], [2.38, 4.0, 7.53], [5.22, 7.97, 9.53], [4.0, 0.46, 10.08], [6.26, 9.92, 0.85], [10.15, 1.55, 2.43], [6.53, 3.49, 2.27], [0.49, 10.3, 9.09], [5.32, 3.91, 6.04], [9.78, 9.55, 3.76], [10.4, 7.95, 10.35], [0.69, 5.58, 5.55], [0.38, 3.85, 1.11], [1.12, 9.85, 1.5], [3.21, 8.0, 2.61], [6.2, 7.78, 1.85], [1.74, 1.8, 8.71]]}}, "density": {"method": "It's an input.", "g_per_cm3": 2.86}, "pressure": {"method": "The static pressure at that density, in r²SCAN+rVV10 by our DFT code.", "known_error": "It was within 1.5 GPa of VASP's in 19 films. It depends on the quench, and isn't a prediction of a deposited film's stress.", "gpa": 0.8}, "thermal_conductivity": {"method": "Calculated by the harmonic theory of Allen and Feldman, in r²SCAN+rVV10 without spin, by our plane-wave PAW DFT code. That relaxed the cell's atoms again at its volume, to 0.003 eV/Å, and found its force constants by perturbation theory, at 500 eV and the k-point (¼, ¼, ¼). They were interpolated to 4×4×4 wavevectors, with the long-ranged forces of the Born charges. A mode's diffusivity sums its couplings to the others by the heat flux, and we gave that sum's delta function a Gaussian's standard deviation of 1.7 meV, which is four spacings of the lower half of the modes. The modes have Bose–Einstein statistics, and the structure is frozen at every temperature. Anharmonicity, the long free paths of sound waves, any electrons' heat and a film's interfaces are left out.", "known_error": "It failed its check, and can read far too low. For 17 films of silicon nitride, silicon and carbon at room temperature, it gave a median 0.7 of the measured value, and 0.4 to 1.0 for eight in ten. It told them apart no better than one constant does. Hydrogenated silicon came out at a third of the measured value, and a bulk diamond-like carbon at under a tenth. Three carbon films read 0.8 to 1.5 at room temperature, and 0.4 to 0.9 at 100 K.", "cautions": ["Some of these results are doubtful; see the notes after them."], "at_300_k_w_per_m_k": 1.22, "along_x_y_and_z_at_300_k_w_per_m_k": [1.21, 1.22, 1.24], "by_temperature_w_per_m_k": {"100 K": 0.475, "150 K": 0.751, "200 K": 0.957, "250 K": 1.11, "300 K": 1.22, "400 K": 1.37, "500 K": 1.46, "600 K": 1.51}, "notes_on_the_results": {"cautions": ["In this cell, halving or doubling the Gaussian changes the value at 100 K by 20%."]}}, "dielectric_response": {"method": "Perturbation theory in r²SCAN+rVV10 by our DFT code, on a shifted 2×2×2 mesh, with the ions' part from the harmonic modes at Γ. One soft mode can dominate that part in a cell.", "known_error": "These weren't checked against measurements, and defect levels in a quenched cell's gap can inflate them. In 16 cells the electronic constant was a median 7% above that of a method in VASP, and the static one 11%.", "electronic_dielectric_constant": 5.59, "static_dielectric_constant": 10.2, "mean_born_charges_e": {"H": -0.52, "N": -2.73, "Si": 2.73}}, "run_times": ["r²SCAN+rVV10 relaxation, perturbation theory with a field and Allen–Feldman sums in our DFT code (104 atoms): 742 s on 16 vCPUs (AMD EPYC)."]}